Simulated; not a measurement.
{"formula": "CaH4As2O8", "space_group": "P-1", "property": "dielectric response", "method": {"name": "r²SCAN perturbation theory, at 0 K", "program": "dft", "known_error": "In our tests against measurements, in r²SCAN, electronic permittivities of main-group and closed-shell compounds were typically 4% too high (65 crystals), but no tested crystal was molecular or hydrogen-bonded."}, "notes": ["The indices and the reflectance, at normal incidence, hold well below the gap and above the vibrations, and the polarisability is by Clausius and Mossotti's relation. A single permittivity is a mean over directions, and the single index and the reflectance follow from the mean electronic permittivity. The principal indices are listed lowest first, and the birefringence is their spread.", "Tensors have x along a and y in the plane of a and b, and a Born tensor is that of the atom at its site's listed position, with a row for each direction of the field. An element's sites are numbered in the structure's order.", "The listed frequencies are harmonic, at Γ and transverse, with each degenerate set given once, and a negative one is imaginary. Stability away from Γ wasn't calculated.", "The remaining notes are on the crystal's structure and ground state.", "The gap in r²SCAN is typically 20 to 30% too narrow, by our tests."], "caution": "Some of these results are doubtful; see the notes after them.", "structure": {"cell": {"a": 5.724, "b": 7.681, "c": 8.545, "alpha": 110.28, "beta": 109.77, "gamma": 92.68}, "sites": [["Ca", "2i", 0.1866, 0.8116, 0.4163], ["H", "1a", 0, 0, 0], ["H", "1h", 0.5, 0.5, 0.5], ["H", "2i", 0.1401, 0.6056, 0.7614], ["H", "2i", 0.2243, 0.4841, 0.0085], ["H", "2i", 0.4227, 0.1766, 0.0691], ["As", "2i", 0.1704, 0.2326, 0.3135], ["As", "2i", 0.4851, 0.239, 0.8427], ["O", "2i", 0.0251, 0.0924, 0.3759], ["O", "2i", 0.0327, 0.4331, 0.3284], ["O", "2i", 0.1607, 0.1361, 0.1012], ["O", "2i", 0.2201, 0.3248, 0.8131], ["O", "2i", 0.2616, 0.5987, 0.1206], ["O", "2i", 0.4237, 0.7908, 0.9539], ["O", "2i", 0.4714, 0.3325, 0.4564], ["O", "2i", 0.497, 0.9405, 0.3267]], "relaxed_in": "r²SCAN", "starting_structure": "a measured one from the Crystallography Open Database"}, "values": {"static_permittivity": null, "electronic_permittivity": 2.75, "ionic_permittivity": null, "refractive_index": 1.66, "principal_refractive_indices": [1.626, 1.661, 1.688], "birefringence": 0.062, "reflectance_below_the_gap": 0.061, "electronic_polarisability_Å3_per_formula_unit": 14.3, "static_permittivity_tensor": null, "electronic_permittivity_tensor": [[2.75, 0.02, -0.02], [0.02, 2.72, 0.09], [-0.02, 0.09, 2.78]], "born_charges_e": [{"site": "Ca", "mean": 2.57, "tensor": [[2.74, -0.02, -0.03], [0.02, 2.4, 0.01], [0.1, 0, 2.56]]}, {"site": "H1", "mean": 1.09, "tensor": [[0.55, 0.4, 0.55], [0.54, 1.05, 0.87], [1.09, 1.33, 1.68]]}, {"site": "H2", "mean": 1.1, "tensor": [[0.22, 0.7, 0.18], [0.07, 2.47, 0.7], [0.02, 1.24, 0.62]]}, {"site": "H3", "mean": 0.58, "tensor": [[0.63, 0.02, 0.33], [-0.11, 0.42, -0.11], [0.27, 0.07, 0.68]]}, {"site": "H4", "mean": 0.74, "tensor": [[0.46, -0.13, -0.21], [-0.22, 0.7, 0.64], [-0.23, 0.41, 1.07]]}, {"site": "H5", "mean": 0.73, "tensor": [[1.34, 0.32, -0.25], [0.49, 0.52, -0.09], [-0.62, -0.21, 0.33]]}, {"site": "As1", "mean": 3.45, "tensor": [[3.3, -0.08, 0.01], [-0.01, 3.44, 0.12], [0.02, -0.06, 3.6]]}, {"site": "As2", "mean": 3.22, "tensor": [[3.21, -0.12, -0.16], [-0.06, 3.09, 0.1], [-0.15, 0.16, 3.36]]}, {"site": "O1", "mean": -1.62, "tensor": [[-1.61, -0.32, 0.33], [-0.38, -1.86, 0.29], [0.27, 0.28, -1.39]]}, {"site": "O2", "mean": -1.32, "tensor": [[-1.31, 0.4, -0.18], [0.43, -1.61, 0.03], [-0.19, -0.03, -1.04]]}, {"site": "O3", "mean": -1.72, "tensor": [[-1.53, -0.26, 0.09], [-0.37, -1.3, -0.5], [0.03, -0.58, -2.34]]}, {"site": "O4", "mean": -1.61, "tensor": [[-1.9, 0.36, -0.19], [0.44, -1.37, -0.25], [-0.11, -0.18, -1.57]]}, {"site": "O5", "mean": -1.38, "tensor": [[-1.29, -0.21, 0.07], [-0.29, -1.42, -0.58], [-0.01, -0.53, -1.43]]}, {"site": "O6", "mean": -1.41, "tensor": [[-1.44, -0.25, 0.09], [-0.29, -1.18, 0.45], [0.29, 0.38, -1.61]]}, {"site": "O7", "mean": -1.74, "tensor": [[-1.47, -0.35, -0.55], [-0.14, -2.16, -0.44], [-0.54, -0.64, -1.58]]}, {"site": "O8", "mean": -1.56, "tensor": [[-1.5, 0.09, 0.27], [0.18, -1.41, -0.44], [0.32, -0.35, -1.78]]}], "infrared_active_frequencies_cm-1": [-628, 80, 93, 97, 116, 126, 131, 145, 169, 195, 210, 223, 243, 277, 284, 306, 321, 342, 353, 382, 387, 421, 430, 590, 641, 719, 738, 764, 796, 816, 839, 873, 897, 938, 1069, 1088, 1108, 1125, 1183, 1280, 1481, 1555, 3031, 3129, 3533], "permittivity_that_each_adds": null, "other_optical_frequencies_cm-1": [86, 94, 107, 111, 134, 147, 155, 168, 178, 186, 189, 210, 218, 229, 265, 287, 301, 332, 350, 363, 386, 393, 416, 582, 602, 650, 712, 738, 749, 798, 852, 872, 886, 900, 916, 926, 1108, 1227, 1266, 3035, 3069, 3538], "highest_polar_longitudinal_frequency_cm-1": 3549}, "ground_state": {"method": "r²SCAN", "program": "dft", "energy_above_hull_meV_per_atom": 23, "magnetic_order": "none"}, "notes_on_the_results": {"notes": ["The static permittivity is too unsure to count as a result. A vibration at Γ is imaginary, at 628i cm⁻¹, so in r²SCAN the crystal would distort, unless zero-point motion or heat holds it. The ions' response holds only at a minimum. Moving the atoms along the vibration at 628i cm⁻¹ would lower the space group to P1. From the electrons and the real vibrations alone, the static permittivity would be principal values of 5.99, 7.42 and 10.3, with a mean of 7.92. That leaves out a polar vibration that came out imaginary or at zero, so a real crystal's value may be far higher for a field along that vibration's dipole.", "The lowest optical vibration's kinetic energy is 70% H, 17% O and 12% As, and the highest one's 94% H.", "By site, the lowest vibration's kinetic energy is 40% H1, 29% H2 and 12% As1.", "A proton lies in a short hydrogen bond, which harmonic vibrations describe poorly.", "The structure's symmetry forbids piezoelectricity."]}, "run_times": {"this_property": ["r²SCAN DFPT Γ-point phonons, permittivity and Born charges with their ground state (30 atoms, 36 k-points, further k-points of its own for the field's response): 2.1 min on 16 vCPUs (Intel Xeon)."]}}